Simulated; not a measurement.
{"formula": "Mg2ZnF6", "space_group": "Pnnm", "property": "Seebeck coefficient against doping and temperature", "of": {"carriers": "holes"}, "method": {"name": "Boltzmann equation at a constant relaxation time, on HSE06's bands with spin–orbit coupling, as our own script fitted them to its levels and r²SCAN's", "program": "The DFT code and BoltzTraP2 26.3.1", "known_error": "In our only tests with gaps over 1 eV in r²SCAN, on three oxides and TiCoSb, whose gaps reach 2.2 eV, it fell short of all 14 measured coefficients, typically by a third. Our checks add no k-points between the lines that a note describes, so a value can occasionally be off by several times what they show, above all where many bands cross near an edge, as in a supercell."}, "notes": ["Each mass is that of one parabolic band with as many holes and the same conductivity or Seebeck coefficient.", "The values without an axis are for grains of all orientations side by side.", "While one sign of carrier conducts, the coefficient depends on how the relaxation time changes with energy, and not on its length. The second set of values has scattering in proportion to the density of states, which in doped crystals missed measurements by more, nearly always falling short, and sometimes had the wrong sign.", "Doping only moves the Fermi level in the static crystal's bands, which is crude at 10²¹ per cm³. Phonon drag and polarons are left out, and whether the crystal can be so doped or so heated isn't calculated.", "The remaining notes are on the crystal's structure and ground state.", "The gap of a halide in r²SCAN is typically 25 to 35% too narrow, by our tests."], "caution": "Some of these results are doubtful; see the notes after them.", "structure": {"cell": {"a": 4.604, "b": 5.205, "c": 8.642}, "sites": [["Mg", "4e", 0, 0, 0.1838], ["Zn", "2c", 0, 0.5, 0], ["F", "4g", 0.2016, 0.1639, 0], ["F", "8h", 0.2352, 0.6731, 0.1721]], "relaxed_in": "r²SCAN", "starting_structure": "a calculated one from the Alexandria database"}, "values": {"net_doping_per_cm3": [1e+18, 1e+19, 1e+20, 1e+21], "seebeck_coefficient_microvolt_per_K": {"300 K": [800, 602, 404, 206], "600 K": [837, 638, 440, 239], "900 K": [850, 652, 453, 252]}, "seebeck_coefficient_with_scattering_by_density_of_states_microvolt_per_K": {"300 K": [779, 580, 382, 186], "600 K": [824, 626, 427, 227], "900 K": [842, 644, 445, 244]}, "seebeck_coefficient_by_axis_microvolt_per_K": {"a": {"300 K": [800, 601, 403, 202], "600 K": [829, 631, 432, 231], "900 K": [843, 645, 446, 244]}, "b": {"300 K": [803, 604, 406, 209], "600 K": [838, 640, 441, 240], "900 K": [848, 650, 451, 250]}, "c": {"300 K": [774, 575, 378, 189], "600 K": [853, 654, 456, 260], "900 K": [902, 704, 505, 309]}}, "conductivity_over_relaxation_time_1e18_per_ohm_m_s": {"300 K": [0.003, 0.03, 0.3, 2.8], "600 K": [0.002, 0.02, 0.2, 1.9], "900 K": [0.0014, 0.014, 0.14, 1.4]}, "conductivity_over_relaxation_time_by_axis_1e18_per_ohm_m_s": {"a": {"300 K": [0.0024, 0.024, 0.24, 2.3], "600 K": [0.0015, 0.015, 0.15, 1.4], "900 K": [0.0011, 0.011, 0.11, 1.0]}, "b": {"300 K": [0.0062, 0.062, 0.61, 5.8], "600 K": [0.0041, 0.041, 0.41, 3.9], "900 K": [0.003, 0.03, 0.3, 2.8]}, "c": {"300 K": [0.00046, 0.0046, 0.045, 0.39], "600 K": [0.00029, 0.0029, 0.029, 0.27], "900 K": [0.00024, 0.0024, 0.024, 0.24]}}, "fermi_level_below_the_valence_band_top_eV": {"300 K": [-0.19, -0.13, -0.07, -0.01], "600 K": [-0.43, -0.31, -0.19, -0.06], "900 K": [-0.68, -0.5, -0.32, -0.13]}, "conductivity_mass_in_electron_masses": {"300 K": [9.4, 9.4, 9.4, 10], "600 K": [14, 14, 14, 15], "900 K": [20, 20, 20, 21]}, "seebeck_mass_in_electron_masses": {"300 K": [11, 11, 11, 10], "600 K": [7.1, 7.1, 7.1, 6.7], "900 K": [5.3, 5.3, 5.2, 4.9]}, "highest_power_factor_over_relaxation_time_1e10_W_per_m_K2_s": {"300 K": 12, "600 K": 11, "900 K": 8.6}, "doping_at_that_power_factor_per_cm3": {"300 K": 1e+21, "600 K": 1e+21, "900 K": 1e+21}, "seebeck_coefficient_at_that_power_factor_microvolt_per_K": {"300 K": 206, "600 K": 239, "900 K": 252}, "gap_of_these_bands_eV": 7.88}, "ground_state": {"method": "r²SCAN", "program": "dft", "energy_above_hull_meV_per_atom": 45, "magnetic_order": "none"}, "notes_on_the_results": {"notes": ["The holes are so heavy that they may hop rather than move in bands, which the calculation assumes.", "The bands are r²SCAN's, corrected by a fit to HSE06's own levels at 38 k-points. Near the edges the fit misses a point that is left out of it by about 1 meV, on average.", "The bands have a gap of 7.88 eV, against a gap of 6.14 eV in r²SCAN with spin–orbit coupling.", "Within 0.3 eV of their top, the valence bands have maxima at the zone-boundary point k = (0.5, 0, 0.5) (one valley, shared by 2 bands) and at the zone-boundary point k = (0, 0.5, 0.5) (one valley, 0.11 eV lower). Here k is in the reciprocal axes of the conventional cell. Valleys with a barrier of under 15 meV between them count as one. Where two bands cross, the interpolation can make the crossing look like a valley.", "The sums count the calculated bands' states within 1.2 eV of the band edges, with BoltzTraP2's limit on the Fermi function's argument (fd._FD_XMAX) set to 60. For the second set, our script finds the mean squared velocity at each energy in bins of 0.005 meV, on up to eight randomly shifted k-meshes.", "BoltzTraP2 interpolated the bands from 337 k-points that symmetry leaves distinct, and misses further points near the edges by about 1 meV. The crystal's lattice planes lie up to 8.6 Å apart, so each k-point near a band edge was put on a line of 12 across the zone, at right angles to those planes. As a check, the sums were repeated with lines of half as many, and with a Fourier series that is smoother from one line to the next, each time with other random shifts. That changes the given tables of Seebeck coefficients and conductivities by 4% or less, with a coefficient's size taken as at least 86 μV/K and at most 500.", "The highest power factor is sought among the dopings of 10¹⁷ to 10²¹ per cm³ that give the coefficient the carriers' own sign, and leave the Fermi level within 0.5 eV of the gap. At 300, 600 and 900 K it is still rising at one of those limits."]}, "run_times": {"this_property": ["r²SCAN+SOC single point with band energies, 4 runs (18 atoms, 48 k-points): from 9 s (bands at 8 k-points) to 37 s (bands at 29 k-points) on 16 vCPUs (Intel Xeon), summing to 1.7 min.", "Gaussian-process model of a hybrid's correction to the bands, 3 runs: 1 s each on 4 vCPUs (Intel Xeon), summing to 3 s.", "HSE06+SOC single point with band energies, 2 runs (18 atoms, 18 k-points, light settings): 2.0 min (bands at 12 k-points) and 3.7 min (bands at 18 k-points) on 16 vCPUs (Intel Xeon).", "r²SCAN+SOC single point with band energies, 3 runs (18 atoms, 48 k-points): from 50 s (bands at 76 k-points) to 61 s (bands at 77 k-points) on 16 vCPUs (Intel Xeon), summing to 2.7 min.", "BoltzTraP2, band interpolation and Boltzmann transport, 3 runs (18 atoms, 13 bands): from 20 s (225 irreducible k-points) to 24 s (337 irreducible k-points) on 4 vCPUs (AMD EPYC), summing to 65 s.", "BoltzTraP2, band interpolation and search for valleys (18 atoms, 13 bands, 113 irreducible k-points): 3 s on 4 vCPUs (AMD EPYC).", "Together these used 2.8 vCPU-hours."]}}